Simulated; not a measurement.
{"formula": "HfTi2Fe3", "space_group": "P4/mmm", "property": "orbital make-up of the electronic states", "method": {"name": "r²SCAN, with Löwdin's projections of the states", "program": "our DFT code", "known_error": "In our tests on 61 crystals, our DFT code and VASP agreed within 0.05 eV on a centre and 1 point on a share nine times in ten, but another choice of orbitals often changes a share by 10 to 60% of itself, and typically moves a centre by 0.1 eV, or by 0.3 for an early metal's d and 0.7 for a metal's p."}, "notes": ["Our DFT code projects the states on free atoms' orbitals, made orthogonal by Löwdin's method, and our own script averages over energy, so counts and shares are approximate.", "A shell's centre is the mean energy of the middle 80% of its filled states, over all its element's atoms, and its marks are the means around their 10% and 90% points. Its count includes its share of the bonds, so a formally empty shell has one too.", "Energies are from the Fermi level, and states are counted down to −12 eV, or −17 for Hf 5d and Ti 3d. A shell may have gaps between its marks, so its centre is a mean and needn't be a level. Weight in a distant band can pull a mark far out, and the centre too.", "Densities of states are of both spins, and are converged to about 5%, except beside narrow peaks and in dips. Those at the Fermi level are averaged over about 0.1 eV, so beside a steep edge they take in its tail.", "The rest of the states lies in shells that aren't named, such as most elements' outer s, or in no orbital, as between the atoms. Most metals' empty p shells aren't projected on, so their neighbours' counts and shares take in part of that weight.", "These states are calculated without spin–orbit coupling, which would split Hf 5d.", "The remaining notes are on the crystal's structure and ground state.", "r²SCAN puts the magnetic metals Cr, Fe and Co too low in energy beside many of their compounds, so one that has been made can seem unstable, most of all where that element is among its competing phases.", "r²SCAN can give a metal moments that are too large, or that the real one lacks, and can choose the wrong order."], "caution": "The crystal's structure or ground state is in some doubt; see the notes after the results.", "structure": {"cell": {"a": 3.012, "c": 9.006}, "sites": [["Hf", "1a", 0, 0, 0], ["Ti", "2g", 0, 0, 0.3387], ["Fe", "1d", 0.5, 0.5, 0.5], ["Fe", "2h", 0.5, 0.5, 0.1782]], "relaxed_in": "r²SCAN", "starting_structure": "a calculated one from the Alexandria database"}, "values": {"filled_shells": {"Hf 5d": {"electrons_per_atom": 3.2, "centre_eV": -2.76, "lower_mark_eV": -4.4, "upper_mark_eV": -1.2}, "Ti 3d": {"electrons_per_atom": 2.9, "centre_eV": -2.21, "lower_mark_eV": -3.7, "upper_mark_eV": -1.0}, "Fe 3d": {"electrons_per_atom": 7.0, "centre_eV": -1.88, "lower_mark_eV": -3.2, "upper_mark_eV": -0.9}}, "states_at_the_fermi_level_per_eV_per_atom": 0.22, "mean_states_per_eV_per_atom_in_ranges_from_the_fermi_level": {"−1.5 to 0 eV": 1.17, "−0.3 to 0 eV": 0.24, "0 to 0.3 eV": 0.24, "0 to 1.5 eV": 1.07}, "shares_at_the_fermi_level_percent": {"Fe 3d": 41, "Ti 3d": 25, "Hf 5d": 10, "the rest": 25}, "states_at_the_fermi_level_per_eV_per_atom_of_its_element": {"Hf 5d": 0.13, "Ti 3d": 0.17, "Fe 3d": 0.18}}, "ground_state": {"method": "r²SCAN", "program": "our DFT code", "energy_above_hull_meV_per_atom": 54, "magnetic_order": "antiferromagnetic", "kind_of_order_is_decided_in_this_method": false}, "notes_on_the_results": {"notes": ["Within 1.5 eV of the Fermi level the density of states, per eV and atom and averaged over about 0.1 eV, is highest (2.61) at −1.30 eV. It stays above half of that from −2.43 to −0.93 eV, which reaches beyond those 1.5 eV. Within 1.5 eV of the Fermi level it is lowest (0.21) at +0.10 eV.", "The remaining notes are on the crystal's structure and ground state.", "The magnetic order is undecided, since the lowest states are too close to rank with confidence."]}, "run_times": {"this_property": ["Our DFT code, r²SCAN single point with density of states, 2 runs (12 atoms, 432 k-points, 1,936-point k-mesh for the density of states, spin-polarised): 94 s to 2.1 min each on 16 vCPUs (AMD EPYC)."]}}